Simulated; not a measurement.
{"formula": "Hf3GeO8", "space_group": "I-42m", "property": "point defect", "of": {"defect": "V on Hf's site", "site": ["Hf", "4d", 0, 0.5, 0.25]}, "method": {"name": "HSE06 supercell at one k-point, with the atoms held where r²SCAN left them after a search in PBEsol, and corrected for its size", "program": "VASP 6.6.1, with our DFT code for the band gap and the permittivities, and pydefect 0.10.1 for the correction", "known_error": "Twelve levels of V to Ni in five semiconductors, none an oxide or halide, lay 0.2 eV too near the valence band on average and up to 0.75."}, "notes": ["Where V has a partly filled d or f shell, its levels are less sure, since its structures and spins are r²SCAN's, and a hybrid too can misplace such a shell.", "Only the nearest neighbours are listed, so longer bonds may be left out.", "The remaining notes are on the crystal's structure and ground state.", "The gap in r²SCAN is typically 20 to 30% too narrow, by our tests."], "caution": "Some of these results are doubtful; see the notes after them.", "structure": {"cell": {"a": 4.984, "c": 10.442}, "sites": [["Hf", "2a", 0, 0, 0], ["Hf", "4d", 0, 0.5, 0.25], ["Ge", "2b", 0, 0, 0.5], ["O", "8i", 0.1966, 0.1966, 0.1599], ["O", "8i", 0.2148, 0.2148, 0.4113]], "relaxed_in": "r²SCAN", "starting_structure": "a calculated one from the Materials Project"}, "values": {"host_band_gap_eV": 6.38, "stable_charges": [1, 0, -1, -2, -3], "transition_levels": [{"charges": "+1/0", "above_valence_band_eV": 2.02, "below_conduction_band_eV": 4.36}, {"charges": "0/-1", "above_valence_band_eV": 2.74, "below_conduction_band_eV": 3.64}, {"charges": "-1/-2", "above_valence_band_eV": 4.91, "below_conduction_band_eV": 1.48}, {"charges": "-2/-3", "above_valence_band_eV": 5.76, "below_conduction_band_eV": 0.62}]}, "ground_state": {"method": "r²SCAN", "program": "our DFT code", "energy_above_hull_meV_per_atom": 12, "magnetic_order": "none"}, "notes_on_the_results": {"notes": ["Charges from +1 to −3 were calculated, in a supercell of 60 atoms whose images lie 9.5 Å apart. There, at one mean-value k-point, away from Γ, VASP relaxed 25 defect structures with PBEsol, and then, with r²SCAN, the best at each charge that the defect held. A relaxation stops, often at its first step in the second functional, once it is predicted to gain under 4 meV more in the first or 8 meV in the second, and that gain is counted. One that runs out of steps may have up to 50 meV left. The size correction (after Kumagai and Oba) uses a static permittivity of 15 to 26 by axis. Of two sites it is on the one that is lowest at a charge of +1, by 2.11 eV in PBEsol. Its other charges were started only there, and on another site its levels may differ.", "VASP then ran HSE06 on five of the defect's structures and on the perfect cell, with the atoms held. Those are the states that were stable in r²SCAN or might become so, and the hybrid hasn't tested any other charge. The valence-band top is the perfect cell's highest level, moved by r²SCAN's step from its k-point to the true top, and the gap of 6.4 eV is HSE06's by our DFT code. These values leave out spin–orbit coupling, which narrows the ground state's gap by 0.04 eV.", "As the Fermi level rises through the gap, the defect's charge goes from +1 to 0, then −1, then −2, then −3. (+1/0) lies 2.02 eV above the valence-band top and 4.36 eV below the conduction-band bottom. (0/−1) lies 2.74 eV above the valence-band top and 3.64 eV below the conduction-band bottom. (−1/−2) lies 4.91 eV above the valence-band top and 1.48 eV below the conduction-band bottom. (−2/−3) lies 5.76 eV above the valence-band top and 0.62 eV below the conduction-band bottom.", "Counting from the valence-band top, the study from r²SCAN's energies, in the same gap, has (+1/0) at 2.51 eV; (0/−1) at 3.09 eV; (−1/−2) at 4.96 eV; (−2/−3) at 5.69 eV.", "At a charge of +1, it has 4 O at 1.77 Å, where Hf had 8 O at 2.03 to 2.45 Å (of which 4 O are now 2.69 to 2.72 Å away). At a charge of 0, with one unpaired electron and 93% of the atoms' spin on one V, it has 4 O at 1.85 Å, where Hf had 8 O at 2.03 to 2.45 Å (of which 4 O are now 2.67 Å away). At a charge of −1, with two unpaired electrons and 98% of the atoms' spin on one V, it has 8 O at 1.96 to 2.60 Å, where Hf had 8 O at 2.03 to 2.45 Å. At a charge of −2, with three unpaired electrons and 96% of the atoms' spin on one V, it has 6 O at 2.03 to 2.29 Å, where Hf had 8 O at 2.03 to 2.45 Å (of which 2 O are now 2.90 Å away), and lies 0.3 Å off the site. At a charge of −3, with two unpaired electrons and 98% of the atoms' spin on one V, it has 6 O at 1.94 to 2.53 Å, where Hf had 8 O at 2.03 to 2.45 Å (of which 2 O are now 2.72 to 2.80 Å away).", "In the study in r²SCAN, the last electron at a charge of −3 is bound hardly more deeply, if at all, than one that traps itself in the perfect crystal, which gains 0.90 eV with its self-interaction avoided. So it may belong or pass to the host, and that charge may not be stable. HSE06 often makes so wide a gap too narrow, by a few tenths of an eV or, in the widest, by over 2 eV, so levels may lie further from one edge or both than is given, and one just inside the true gap may be missed."]}, "run_times": {"this_property": ["Our DFT code, HSE06 single point with band energies (12 atoms, 75 k-points, bands at 6 k-points): 70 s on 16 vCPUs (AMD EPYC).", "Our DFT code, r²SCAN single point with band energies (12 atoms, 147 k-points, bands at 4 k-points): 12 s on 4 vCPUs (Intel Xeon Platinum 8259CL).", "Our DFT code, r²SCAN DFPT Γ-point phonons, permittivity and Born charges with their ground state (12 atoms, 75 k-points, further k-points of its own for the field's response): 65 s on 4 vCPUs (Intel Xeon 6975P-C).", "pydefect, finite-size charge corrections, 31 runs: 2 to 3 s each on 4 vCPUs, summing to 75 s.", "Its runs, timed or not, include those on the perfect crystal, and the semilocal search for the defect's structures."]}}